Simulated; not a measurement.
{"formula": "Zn11GaSn", "space_group": "C2/m", "property": "Bader charges", "method": {"name": "r²SCAN, with Bader's analysis of the density", "program": "our DFT code", "known_error": "In our tests on over 100 crystals, our DFT code's and VASP's mean charges of an element differed by 0.01 e in the median, and by about 0.3 e at most, in perchlorates, where our DFT code's match a calculation with all the electrons."}, "notes": ["Sites are numbered by element in the order of the structure's list, and are given only where an element's atoms differ by 0.05 e or more.", "A Bader charge is not an oxidation state: in a salt it's usually smaller, and in an alloy it also counts how the atoms share the space.", "Our own script averages the atoms' charges, and gives any maximum of the density on a bond between two like atoms of a non-metal or metalloid to those atoms.", "Electrons between the atoms, as in an electride, count as an atom's unless the density has a maximum there.", "The values leave out spin–orbit coupling.", "The remaining notes are on the crystal's structure and ground state.", "r²SCAN puts grey tin, the reference for Sn, about 0.1 eV per atom too far below white tin, the metal (against the real difference in Mehl et al., arXiv:2010.07168). So a metal's formation energy can be about 0.1 eV too high for each Sn atom, as our fit to measured intermetallics also finds, with a wide scatter. That changes its energy above the hull only where elemental Sn is a competing phase."], "values": {"mean_charges_e": {"Zn": -0.01, "Ga": -0.18, "Sn": 0.32}, "charges_of_unlike_sites_e": {"Zn1": -0.05, "Zn2": -0.05, "Zn3": -0.02, "Zn4": 0.03}, "mean_basin_volumes_Å3": {"Zn": 15.1, "Ga": 16.5, "Sn": 24.1}}, "structure": {"cell": {"a": 5.208, "b": 12.586, "c": 6.825, "beta": 112.8}, "sites": [["Zn", "2a", 0, 0, 0], ["Zn", "4f", 0.25, 0.25, 0.5], ["Zn", "8j", 0.1096, 0.1132, 0.7225], ["Zn", "8j", 0.1909, 0.3216, 0.8538], ["Ga", "2b", 0, 0.5, 0], ["Sn", "2d", 0, 0.5, 0.5]], "relaxed_in": "r²SCAN", "starting_structure": "a calculated one from the Alexandria database"}, "ground_state": {"method": "r²SCAN", "program": "our DFT code", "energy_above_hull_meV_per_atom": 101, "magnetic_order": "none"}, "run_times": {"this_property": ["Our DFT code, r²SCAN single point with Bader charges (13 atoms, 450 k-points): 21 s on 16 vCPUs (AMD EPYC)."]}}